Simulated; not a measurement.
{"formula": "La2Ga2Al", "space_group": "P4/mbm", "property": "Bader charges", "method": {"name": "r²SCAN, with Bader's analysis of the density", "program": "our DFT code", "known_error": "In our tests on over 100 crystals, our DFT code's and VASP's mean charges of an element differed by 0.01 e in the median, and by about 0.3 e at most, in perchlorates, where our DFT code's match a calculation with all the electrons."}, "notes": ["A Bader charge is not an oxidation state: in a salt it's usually smaller, and in an alloy it also counts how the atoms share the space.", "Our own script averages the atoms' charges, and gives any maximum of the density on a bond between two like atoms of a non-metal or metalloid to those atoms.", "Electrons between the atoms, as in an electride, count as an atom's unless the density has a maximum there."], "values": {"mean_charges_e": {"La": 1.25, "Ga": -1.15, "Al": -0.2}, "mean_basin_volumes_Å3": {"La": 24.5, "Ga": 25.9, "Al": 25.2}}, "structure": {"cell": {"a": 7.273, "c": 4.764}, "sites": [["La", "4g", 0.1743, 0.6743, 0], ["Ga", "4h", 0.3728, 0.8728, 0.5], ["Al", "2b", 0, 0, 0.5]], "relaxed_in": "r²SCAN", "starting_structure": "a calculated one from the Alexandria database"}, "ground_state": {"method": "r²SCAN", "program": "our DFT code", "energy_above_hull_meV_per_atom": 76, "magnetic_order": "none"}, "notes_on_the_results": {"notes": ["The remaining notes are on the crystal's structure and ground state.", "Another structure of this formula, one from Alexandria in space group C2/m, lies 49 meV per atom below the crystal."]}, "run_times": {"this_property": ["Our DFT code, r²SCAN single point with Bader charges (10 atoms, 350 k-points): 37 s on 4 vCPUs (Intel Xeon)."]}}